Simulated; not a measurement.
{"formula": "Ag9GaAl2", "space_group": "P4/mmm", "property": "plasma frequency and Fermi velocity", "method": {"name": "r²SCAN", "program": "The DFT code and BoltzTraP2 26.3.1", "known_error": "In our tests on 28 metals, its plasma frequencies missed the measured ones by 13% in the median and were mostly too high, most of all in the magnets Fe and FeSn, at 1.7 and 2.6 times the measured."}, "notes": ["BoltzTraP2 interpolated the bands from 4416 irreducible k-points. The sums over the Fermi surface are at 300 K, without spin–orbit coupling. The plasma frequency is Drude's, unscreened. All electrons are taken to have one mean free path λ, which isn't calculated. Correlations that make electrons heavier are left out."], "values": {"plasma_frequency_eV": 7.73, "rms_fermi_velocity_1e5_m_per_s": 11.5, "resistivity_times_mean_free_path_1e-16_ohm_m2": 9.82, "lowest_plasma_frequency_eV": 7.64, "highest_plasma_frequency_eV": 7.78, "resistivity_times_mean_free_path_along_best_axis_1e-16_ohm_m2": 9.77, "resistivity_times_mean_free_path_along_worst_axis_1e-16_ohm_m2": 9.9}, "structure": {"cell": {"a": 4.079, "c": 12.069}, "sites": [["Ag", "1a", 0, 0, 0], ["Ag", "2e", 0, 0.5, 0.5], ["Ag", "2g", 0, 0, 0.3338], ["Ag", "4i", 0, 0.5, 0.1685], ["Ga", "1c", 0.5, 0.5, 0], ["Al", "2h", 0.5, 0.5, 0.3343]], "relaxed_in": "r²SCAN", "starting_structure": "a calculated one from the Alexandria database"}, "ground_state": {"method": "r²SCAN", "program": "dft", "energy_above_hull_meV_per_atom": 49, "magnetic_order": "none"}, "notes_on_the_results": {"notes": ["The plasma frequency is 7.78 eV in the ab plane and 7.64 along c, with a root mean square of 7.73. On their own k-mesh, these sums have 0.29 states per eV and atom at the Fermi level.", "The resistivity times λ is 9.77 × 10⁻¹⁶ Ω m² in the ab plane and 9.90 along c, with a harmonic mean of 9.82."]}, "run_times": {"this_property": ["r²SCAN single point with band energies (12 atoms, 256 k-points, bands at 50 k-points): 24 s on 4 vCPUs (AMD EPYC).", "r²SCAN single point with band energies, 17 runs (12 atoms, 256 k-points): from 11 s (bands at 270 k-points) to 31 s (bands at 320 k-points) on 16 vCPUs (AMD EPYC), summing to 6.1 min.", "BoltzTraP2, band interpolation and Boltzmann transport, 5 runs (12 atoms, 8 bands): from 17 s (676 irreducible k-points) to 43 s (1,683 irreducible k-points) on 4 vCPUs (AMD EPYC), summing to 2.1 min.", "BoltzTraP2, band interpolation and Boltzmann transport (12 atoms, 8 bands, 4,416 irreducible k-points): 1.7 min on 32 vCPUs (Intel Xeon).", "Together these used 2.7 vCPU-hours."]}}